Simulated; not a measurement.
{"formula": "BeS", "space_group": "P6_3mc", "property": "electronic permittivity and Born charges", "method": {"name": "HSE06 perturbation theory, with the ions held, on the structure from r²SCAN", "program": "dft", "known_error": "In our tests of HSE06 on 19 crystals without moments, the electronic permittivity was typically 2% from the measured one, and at worst 35% too low."}, "notes": ["Those differ slightly, which adds to the error of any difference between the runs, and can by itself fail a check.", "The indices and the reflectance, at normal incidence, hold well below the gap and above the vibrations, and the polarisability is by Clausius and Mossotti's relation. A single permittivity is a mean over directions, and the single index and the reflectance follow from the mean electronic permittivity. The principal indices are listed lowest first, and the birefringence is their spread.", "Tensors have x along a and y in the plane of a and b, and a Born tensor is that of the atom at its site's listed position, with a row for each direction of the field. An element's sites are numbered in the structure's order.", "The structure's stability wasn't tested in HSE06.", "The remaining notes are on the crystal's structure and ground state.", "The gap in r²SCAN is typically 20 to 30% too narrow, by our tests."], "caution": "Some of these results are doubtful; see the notes after them.", "structure": {"cell": {"a": 3.442, "c": 56.259}, "sites": [["Be", "2a", 0, 0, 0], ["Be", "2a", 0, 0, 0.1499], ["Be", "2a", 0, 0, 0.2999], ["Be", "2b", "1/3", "2/3", 0.05], ["Be", "2b", "1/3", "2/3", 0.1999], ["Be", "2b", "1/3", "2/3", 0.3498], ["Be", "2b", "1/3", "2/3", 0.45], ["Be", "2b", "1/3", "2/3", 0.6], ["Be", "2b", "1/3", "2/3", 0.7499], ["Be", "2b", "1/3", "2/3", 0.8999], ["S", "2a", 0, 0, 0.0375], ["S", "2a", 0, 0, 0.1874], ["S", "2a", 0, 0, 0.3373], ["S", "2b", "1/3", "2/3", 0.0875], ["S", "2b", "1/3", "2/3", 0.2374], ["S", "2b", "1/3", "2/3", 0.3873], ["S", "2b", "1/3", "2/3", 0.4875], ["S", "2b", "1/3", "2/3", 0.6374], ["S", "2b", "1/3", "2/3", 0.7874], ["S", "2b", "1/3", "2/3", 0.9375]], "relaxed_in": "r²SCAN", "starting_structure": "a guess, made by putting other elements into another crystal's structure, and relaxing or resizing it with learned potentials"}, "values": {"electronic_permittivity": 4.9, "refractive_index": 2.21, "principal_refractive_indices": [2.211, 2.211, 2.217], "birefringence": 0.006, "reflectance_below_the_gap": 0.143, "electronic_polarisability_Å3_per_formula_unit": 3.89, "electronic_permittivity_tensor": [[4.89, 0, 0], [0, 4.89, 0], [0, 0, 4.92]], "born_charges_e": [{"site": "Be1", "mean": 1.66}, {"site": "Be2", "mean": 1.66}, {"site": "Be3", "mean": 1.66}, {"site": "Be4", "mean": 1.66}, {"site": "Be5", "mean": 1.66}, {"site": "Be6", "mean": 1.66}, {"site": "Be7", "mean": 1.64, "tensor": [[1.62, 0, 0], [0, 1.62, 0], [0, 0, 1.68]]}, {"site": "Be8", "mean": 1.66}, {"site": "Be9", "mean": 1.66}, {"site": "Be10", "mean": 1.64, "tensor": [[1.64, 0, 0], [0, 1.64, 0], [0, 0, 1.65]]}, {"site": "S1", "mean": -1.66}, {"site": "S2", "mean": -1.66}, {"site": "S3", "mean": -1.66}, {"site": "S4", "mean": -1.66}, {"site": "S5", "mean": -1.66}, {"site": "S6", "mean": -1.65, "tensor": [[-1.65, 0, 0], [0, -1.65, 0], [0, 0, -1.66]]}, {"site": "S7", "mean": -1.65}, {"site": "S8", "mean": -1.66}, {"site": "S9", "mean": -1.66}, {"site": "S10", "mean": -1.64, "tensor": [[-1.63, 0, 0], [0, -1.63, 0], [0, 0, -1.68]]}]}, "ground_state": {"method": "r²SCAN", "program": "dft", "energy_above_hull_meV_per_atom": 0, "magnetic_order": "none"}, "notes_on_the_results": {"notes": ["The field's k-mesh was a little too coarse. So HSE06's response is corrected by two thirds of the change that r²SCAN shows from that mesh to a converged one, since HSE06's electronic permittivity changed by about that share in our tests. Uncorrected, the mean electronic permittivity is 4.86."]}, "run_times": {"this_property": ["HSE06 single point (40 atoms, 25 k-points): 97 s on 16 vCPUs (Intel Xeon).", "HSE06 DFPT permittivity and Born charges with their ground state (40 atoms, 25 k-points): 12 min on 32 vCPUs (AMD EPYC).", "r²SCAN DFPT permittivity and Born charges with their ground state (40 atoms, 25 k-points): 78 s on 16 vCPUs (AMD EPYC).", "r²SCAN DFPT permittivity and Born charges with their ground state (40 atoms, 49 k-points, further k-points of its own for the field's response): 74 s on 16 vCPUs (AMD EPYC).", "Together these used 7.3 vCPU-hours."]}}